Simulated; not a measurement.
{"formula": "FeGa3", "space_group": "P4_2/mnm", "property": "relaxed structure and ground state", "method": {"name": "PBEsol", "program": "VASP 6.6.1", "in_general": "The crystal is relaxed with density functional theory in VASP, a plane-wave PAW code, using PBEsol, a GGA functional, with spin. DFT starts from a learned potential's guess (PET-MAD or PET-OMat) where that lies near the starting structure, and from the starting structure too where the guess goes far. A few collinear magnetic orders are tried wherever a moment survives, and the relaxation keeps the starting symmetry unless such an order lowers it. All this is at 0 K, for perfectly ordered crystals, without zero-point energy, spin–orbit coupling, a Hubbard U or long-range dispersion forces. VASP gives the energies, forces and stresses, and our own optimiser moves the atoms and the cell, with the stress corrected for the finite cutoff."}, "structure": {"cell": {"a": 6.179, "c": 6.465}, "sites": [["Fe", "4f", 0.1556, 0.1556, 0], ["Ga", "4c", 0, 0.5, 0], ["Ga", "8j", 0.3441, 0.3441, 0.2627]], "relaxed_in": "PBEsol", "starting_structure": "a measured one from the Crystallography Open Database", "before_relaxation": {"space_group": "P4_2/mnm", "cell": {"a": 6.263, "c": 6.555}, "sites": [["Fe", "4f", 0.1563, 0.1563, 0], ["Ga", "4c", 0, 0.5, 0], ["Ga", "8j", 0.3444, 0.3444, 0.262]]}}, "values": {"volume_Å3_per_atom": 15.43, "density_g_per_cm3": 7.13, "formation_energy_eV_per_atom": -0.267, "band_gap_eV": 0.37, "least_direct_gap_eV": 0.61, "magnetic_order": "none"}, "measured": ["Measured at an unlisted temperature: a = 6.263 Å and c = 6.555 Å (Häussermann et al., Journal of Solid State Chemistry 165, 94, 2002; COD 1534868). The relaxed volume is 4.0% smaller. In the measured cell, the relaxed fractional coordinates put every atom within 0.01 Å of its measured place."], "notes_on_the_results": {"notes": ["Relaxed FeGa₃: space group P4_2/mnm, 16 atoms in the primitive cell, 15.43 Å³ per atom, 7.13 g/cm³", "Neighbours: Fe has 8 Ga (2 at 2.34, 2 at 2.37 and 4 at 2.46 Å) and 1 Fe at 2.72 Å. Ga1 has 2 Fe at 2.34 Å (180° apart) and 8 Ga (4 at 2.79 and 4 at 2.89 Å). Ga2 has 3 Fe (1 at 2.37 and 2 at 2.46 Å) and 5 Ga (1 at 2.73, 2 at 2.79 and 2 at 2.89 Å).", "Formation energy: −0.267 eV per atom, from hcp Fe (space group P6_3/mmc, antiferromagnetic in PBEsol, unlike the real metal; PBEsol puts this form 36 meV per atom lower than bcc Fe) and α-Ga (space group Cmce).", "Magnetism: no moments. No lower state came from starting with parallel or opposed spins.", "Band gap (PBEsol): 0.37 eV, indirect, from a point near k = (0.4, 0.4, 0.5) to a point near k = (0, 0, 0.4). The least direct gap is 0.61 eV, at a point near k = (0, 0, 0.39). Here k is in the reciprocal axes of the conventional cell."]}, "run_times": {"this_calculation": ["VASP, PBEsol single point, 10 runs: from 35 s (16 atoms, 36 k-points, light settings) to 8.1 min (32 atoms, 4×4×4 k-mesh, spin-polarised, light settings) on 32 vCPUs, summing to 25 min.", "The learned potential PET-OMat, finite-difference Hessian to precondition DFT's relaxation (16 atoms): 10 s on 4 vCPUs (AMD EPYC).", "VASP, PBEsol relaxation (16 atoms, 36 k-points, 4 steps): 3.1 min on 32 vCPUs (AMD EPYC).", "VASP, PBEsol single point with band energies (16 atoms, 5×5×5 k-mesh, bands at 89 k-points): 6.3 min on 32 vCPUs (AMD EPYC).", "Together these used 18 vCPU-hours."]}}